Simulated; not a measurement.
{"series": "on α-cristobalite SiO₂(101) with 4.9 single silanols per nm²: first Ta(NMe₂)₅ binds at O–H and loses NMe₂ as HNMe₂; and in this step the radical R takes a hydrogen from the grafted group's NMe₂", "what_changes": "the radical R", "about": "These values are gathered from the members' own records, and the series may have further members that aren't given here. A pair of members is compared in the methods that have both. The methods disagree on it if two put it in opposite orders, each by more than any stated margin, and it's otherwise too close to tell if one is within that margin. Signs are counted likewise. A percentage is null where the mean size is within the margin. Agreement between methods doesn't show that they're right.", "quantities": [{"quantity": "the largest rise on the whole way from the reactants to the products, any desorption included, in eV", "methods_and_checks": ["Plane-wave PAW DFT on slabs in VASP 6.6.1, with no zero-point terms. A learned potential proposed the structures, r²SCAN+rVV10 converged them, and any other method is a single point on those. This sort of step hasn't been checked against measurements. Where 17 of our saddles' energies from the gas were set against experiments, mostly for small molecules on silicon and metals, r²SCAN+rVV10 was off by 0.38 eV on average (70% of their mean size), and too low in 16. On the same structures the error was 0.30 eV (55%) in rev-vdW-DF2, 0.28 eV (51%) in RPBE. These checks, and any counts of repeated searches, are from calculations in our DFT code, another code. On our DFT code's structures for 81 cases, VASP's barriers and energies differed from that code's by a mean 0.016 eV in r²SCAN+rVV10 (1.4% of their mean size), by 0.009 eV or less in HSE06-D3(BJ) and RPBE (under 1%), and by 0.031 eV in rev-vdW-DF2 (3%). In the 38 quickest of 64 cases that were repeated whole, r²SCAN+rVV10's values differed by a median 0.013 eV (1%). But three of those searches ended with another path or site, and had values up to fourfold, or 1.5 eV, apart. RPBE has no dispersion term, so can put a state that dispersion binds, as it does a large adsorbed molecule, far too high. The methods' agreement is therefore also counted without it."], "members": [{"member": "NH₂", "note": "Its own record lists a doubt. Its radical was aimed by rule, with no wider search. It takes a hydrogen bond from an OH neither at the path's start nor at its top saddle.", "r²SCAN+rVV10": 0.14, "HSE06-D3(BJ)": 0.11, "rev-vdW-DF2": 0.12, "RPBE": 0.0}, {"member": "OH", "note": "No saddle was found.", "r²SCAN+rVV10": 0.26, "HSE06-D3(BJ)": 0.23, "rev-vdW-DF2": 0.23, "RPBE": 0.06}], "agreement": {"margin": 0.03, "all methods but RPBE": {"on_each_member's_sign": {"agree": 2, "disagree": 0}, "on_each_pair's_order": {"agree": 1, "disagree": 0}}, "all methods": {"on_each_member's_sign": {"agree": 1, "disagree": 0, "too_close_to_tell": 1}, "on_each_pair's_order": {"agree": 1, "disagree": 0}}, "HSE06-D3(BJ) against r²SCAN+rVV10": {"on_each_member's_sign": {"agree": 2, "disagree": 0}, "on_each_pair's_order": {"agree": 1, "disagree": 0}, "mean_difference": -0.03, "mean_absolute_difference_as_percent_of_the_mean_size": 15.0, "mean_absolute_difference_in_changes_between_members_as_percent_of_their_mean_size": 0.0}, "rev-vdW-DF2 against r²SCAN+rVV10": {"on_each_member's_sign": {"agree": 2, "disagree": 0}, "on_each_pair's_order": {"agree": 1, "disagree": 0}, "mean_difference": -0.025, "mean_absolute_difference_as_percent_of_the_mean_size": 12.5, "mean_absolute_difference_in_changes_between_members_as_percent_of_their_mean_size": 8.3}, "RPBE against r²SCAN+rVV10": {"on_each_member's_sign": {"agree": 1, "disagree": 0, "too_close_to_tell": 1}, "on_each_pair's_order": {"agree": 1, "disagree": 0}, "mean_difference": -0.17, "mean_absolute_difference_as_percent_of_the_mean_size": 85.0, "mean_absolute_difference_in_changes_between_members_as_percent_of_their_mean_size": 50.0}}}, {"quantity": "the reaction energy, in eV", "methods_and_checks": ["Plane-wave PAW DFT on slabs in VASP 6.6.1, with no zero-point terms. A learned potential proposed the structures, r²SCAN+rVV10 converged them, and any other method is a single point on those. This sort of step hasn't been checked against measurements. Where 17 of our saddles' energies from the gas were set against experiments, mostly for small molecules on silicon and metals, r²SCAN+rVV10 was off by 0.38 eV on average (70% of their mean size), and too low in 16. On the same structures the error was 0.30 eV (55%) in rev-vdW-DF2, 0.28 eV (51%) in RPBE. These checks, and any counts of repeated searches, are from calculations in our DFT code, another code. On our DFT code's structures for 81 cases, VASP's barriers and energies differed from that code's by a mean 0.016 eV in r²SCAN+rVV10 (1.4% of their mean size), by 0.009 eV or less in HSE06-D3(BJ) and RPBE (under 1%), and by 0.031 eV in rev-vdW-DF2 (3%). In the 38 quickest of 64 cases that were repeated whole, r²SCAN+rVV10's values differed by a median 0.013 eV (1%). But three of those searches ended with another path or site, and had values up to fourfold, or 1.5 eV, apart. RPBE has no dispersion term, so can put a state that dispersion binds, as it does a large adsorbed molecule, far too high. The methods' agreement is therefore also counted without it."], "members": [{"member": "NH₂", "note": "Its own record lists a doubt. Its radical was aimed by rule, with no wider search. It takes a hydrogen bond from an OH neither at the path's start nor at its top saddle.", "r²SCAN+rVV10": -0.95, "HSE06-D3(BJ)": -0.96, "rev-vdW-DF2": -1.1, "RPBE": -1.05}, {"member": "OH", "r²SCAN+rVV10": -1.42, "HSE06-D3(BJ)": -1.39, "rev-vdW-DF2": -1.6, "RPBE": -1.54}], "agreement": {"margin": 0.03, "all methods but RPBE": {"on_each_member's_sign": {"agree": 2, "disagree": 0}, "on_each_pair's_order": {"agree": 1, "disagree": 0}}, "all methods": {"on_each_member's_sign": {"agree": 2, "disagree": 0}, "on_each_pair's_order": {"agree": 1, "disagree": 0}}, "HSE06-D3(BJ) against r²SCAN+rVV10": {"on_each_member's_sign": {"agree": 2, "disagree": 0}, "on_each_pair's_order": {"agree": 1, "disagree": 0}, "mean_difference": 0.01, "mean_absolute_difference_as_percent_of_the_mean_size": 1.7, "mean_absolute_difference_in_changes_between_members_as_percent_of_their_mean_size": 8.5}, "rev-vdW-DF2 against r²SCAN+rVV10": {"on_each_member's_sign": {"agree": 2, "disagree": 0}, "on_each_pair's_order": {"agree": 1, "disagree": 0}, "mean_difference": -0.165, "mean_absolute_difference_as_percent_of_the_mean_size": 13.9, "mean_absolute_difference_in_changes_between_members_as_percent_of_their_mean_size": 6.4}, "RPBE against r²SCAN+rVV10": {"on_each_member's_sign": {"agree": 2, "disagree": 0}, "on_each_pair's_order": {"agree": 1, "disagree": 0}, "mean_difference": -0.11, "mean_absolute_difference_as_percent_of_the_mean_size": 9.3, "mean_absolute_difference_in_changes_between_members_as_percent_of_their_mean_size": 4.3}}}]}